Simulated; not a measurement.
{"material": "ZrIr₃ on In₂AsP(110)", "family": "metallic compounds on III–V and II–VI semiconductors", "design": {"semiconductor": "In2AsP", "face": "(110)", "contact": "ZrIr3"}, "name": "ZrIr₃ on In₂AsP(110)", "semiconductor": "In2AsP", "semiconductor_face": "(110)", "contact": "ZrIr3", "contact_structure": "relaxed from COD 1523584", "contact_space_group": "Pm-3m", "spin": "none, so any magnetic order is left out", "terminating_element": null, "segregated_element": null, "method": "Periodic cells of alternating semiconductor and contact, each with two interfaces and its own orientation of the contact, which takes the strain. The learned potential PET-MAD chose each cell's endings and arrangement. Our DFT code then relaxed all but the semiconductor's middle in r²SCAN (PAW, 480 eV). A barrier joins r²SCAN's Fermi level to the bulk's HSE06 band edges through the electrostatic potential in that middle, with spin–orbit coupling in the valence edge. It and the interface energy are means of the cell's two interfaces. The interface energy is against the bulk semiconductor and the strained contact, whose strain energy is the learned potential's, at the chemical potentials given, which are in the middle of any range that is left free, and against the pure element for any added atoms. That with no reservoir has each cell at the potentials that favour it least, of those that the two crystals allow with the difference between the two mixed elements held as given. A relaxation has settled once its forces are under 0.12 eV/Å and the next step promises under 0.03 eV, or once they are under 0.35 eV/Å and two steps have gained under 0.03 eV.", "check_against_measurements": {"summary": "This method failed its comparison with measurements on such contacts. Against 47 published barriers of cleanly laid contacts on III–V crystals, nearly all pure metals and two on an antimony-covered face, it was 0.30 eV off (root mean square), and 0.19 eV too low on average. The difference between two contacts on one crystal was 0.22 eV off, which is worse than the 0.17 eV of predicting none, though the difference between two semiconductors under one metal did beat that. These compounds, the ordered alloys and interface energies are unchecked. So these values are this method's, and aren't known to be a real contact's.", "properties": {}}, "notes": ["with one cell, the barrier is that of the arrangement found, and another search could give a different one", "arsenic's chemical potential is against its layers as r²SCAN relaxed them, which lie much further apart than in grey arsenic", "every interface is clean and at 0 K; the search lets the outer 3 to 4 Å of each crystal mix, which for a reactive metal can take up most or all of the contact, as that may be only 11 Å thick", "the search is short and can miss the lowest arrangement, and the barriers have no image lowering or band bending", "the k-mesh is shifted to leave out the zone's centre, so states at a band's very edge aren't sampled; a negative barrier means that the Fermi level lies in the band, and its size is rough", "VASP supplied the band edges' small steps from the k-mesh to the true extrema, and the spin–orbit shift", "the two mixed elements' chemical potentials differ as the energies of formation of InAs and InP do, or as nearly as the contact allows", "In₂AsP is an ordered crystal, which stands for the alloy with equal parts"], "caution": "Some of these results are doubtful; see the notes after them.", "electron_barrier_eV": -0.03, "hole_barrier_eV": 0.78, "hse06_band_gap_eV": 0.75, "interface_energy_J_per_m2": 0.6, "interface_energy_with_no_reservoir_J_per_m2": 1.21, "values_are": "means over the cells", "cells_without_a_result": 0, "barrier_standard_error_eV": 0.14, "barrier_standard_error_is": "from the 0.14 eV by which such a contact's cells usually scatter", "chemical_potentials_against_the_elements_eV": {"In": -0.37, "As": -0.39, "P": -0.37, "Zr": -1.61, "Ir": -0.54}, "cells": [{"contact_face": "(210)", "contact_strains_percent": [1.1, -3.9], "area_angstrom2": 102.0, "formula": "As24In50Ir62P28Zr25", "electron_barrier_eV": -0.03, "hole_barrier_eV": 0.78, "interface_energy_J_per_m2": 0.6, "k_mesh": [4, 2, 1], "largest_force_eV_per_angstrom": 0.102, "relaxation_settled": true, "thickest_mixed_layer_angstrom": 0.8, "contact_atoms": 87, "contact_atoms_over_3.6_angstrom_from_the_semiconductors": 48, "structure_from_the_learned_potential": {"lattice_angstrom": [[8.496, 0.0, 0.0], [0.0, 12.002, 0.0], [1.066, -3.429, 39.835]], "species": ["Ir", "Ir", "Ir", "Ir", "Ir", "Ir", "Zr", "Zr", "Zr", "Ir", "Ir", "Ir", "Ir", "Ir", "Ir", "Ir", "Ir", "P", "Ir", "Zr", "Zr", "Zr", "Zr", "P", "P", "In", "In", "P", "As", "In", "As", "In", "As", "In", "As", "In", "In", "P", "In", "P", "In", "P", "In", "P", "As", "As", "As", "As", "In", "In", "In", "In", "In", "P", "In", "P", "In", "P", "In", "P", "As", "As", "As", "As", "In", "In", "In", "In", "In", "P", "In", "P", "In", "P", "In", "P", "As", "As", "As", "As", "In", "In", "In", "In", "In", "P", "In", "P", "In", "P", "In", "P", "In", "As", "In", "As", "As", "In", "In", "As", "In", "P", "P", "In", "In", "P", "P", "In", "As", "In", "As", "In", "As", "In", "In", "As", "In", "P", "In", "In", "In", "P", "P", "P", "Ir", "Ir", "Zr", "Zr", "Zr", "Ir", "Ir", "Ir", "Ir", "Ir", "Ir", "Ir", "Ir", "Ir", "Zr", "Zr", "Zr", "Ir", "Ir", "Ir", "Ir", "Ir", "Ir", "Zr", "Zr", "Zr", "Ir", "Ir", "Ir", "Ir", "Ir", "Ir", "Ir", "Ir", "Ir", "Zr", "Zr", "Zr", "Ir", "Ir", "Ir", "Ir", "Ir", "Ir", "Ir", "Ir", "Ir", "Zr", "Zr", "Zr", "Ir", "Ir", "Ir", "Ir", "Ir", "Ir", "Ir", "Ir", "Ir", "Zr", "Zr", "Zr", "Ir", "Ir", "Ir"], "cartesian_positions_angstrom": [[0.759, 0.026, -15.279], [0.742, 8.068, -15.218], [4.965, 10.071, -15.158], [0.735, 4.054, -15.138], [4.977, 2.072, -15.113], [4.952, 6.047, -15.088], [7.63, 1.991, -14.421], [7.515, 10.026, -14.409], [7.546, 6.082, -14.39], [3.372, 0.042, -14.283], [3.278, 8.087, -14.199], [3.296, 4.036, -14.094], [5.765, 8.087, -13.498], [5.931, 3.991, -13.356], [5.901, 0.128, -13.332], [1.575, 10.166, -13.335], [1.577, 6.06, -13.279], [1.481, 0.633, -13.123], [8.315, 8.085, -12.52], [4.019, 2.005, -12.498], [1.133, 3.581, -12.459], [4.273, 10.132, -12.451], [4.256, 5.967, -12.358], [2.1, 8.102, -12.085], [6.61, 2.066, -11.97], [7.86, 11.118, -11.73], [7.435, 5.462, -11.502], [6.33, 7.771, -11.329], [4.282, 4.627, -9.804], [2.382, 2.704, -9.766], [4.191, 10.734, -9.708], [2.183, 9.007, -9.547], [0.119, 4.261, -9.506], [6.312, 2.926, -9.464], [8.478, 10.473, -9.338], [6.217, 9.127, -9.163], [4.224, 5.946, -7.505], [2.157, 7.485, -7.477], [0.05, 6.025, -7.475], [2.143, 1.568, -7.461], [4.188, 0.053, -7.41], [6.327, 1.457, -7.399], [0.029, 0.149, -7.36], [6.355, 7.392, -7.342], [0.0, 10.502, -5.309], [0.0, 4.501, -5.309], [4.248, 10.502, -5.309], [4.248, 4.501, -5.309], [6.372, 8.954, -5.309], [6.372, 2.953, -5.309], [2.124, 8.954, -5.309], [2.124, 2.953, -5.309], [0.0, 0.047, -3.186], [6.372, 7.501, -3.186], [0.0, 6.048, -3.186], [6.372, 1.5, -3.186], [4.248, 0.047, -3.186], [2.124, 7.501, -3.186], [4.248, 6.048, -3.186], [2.124, 1.5, -3.186], [0.0, 10.502, -1.062], [0.0, 4.501, -1.062], [4.248, 10.502, -1.062], [4.248, 4.501, -1.062], [6.372, 8.954, -1.062], [6.372, 2.953, -1.062], [2.124, 8.954, -1.062], [2.124, 2.953, -1.062], [0.0, 0.047, 1.062], [6.372, 7.501, 1.062], [0.0, 6.048, 1.062], [6.372, 1.5, 1.062], [4.248, 0.047, 1.062], [2.124, 7.501, 1.062], [4.248, 6.048, 1.062], [2.124, 1.5, 1.062], [0.0, 10.502, 3.186], [0.0, 4.501, 3.186], [4.248, 10.502, 3.186], [4.248, 4.501, 3.186], [6.372, 8.954, 3.186], [6.372, 2.953, 3.186], [2.124, 8.954, 3.186], [2.124, 2.953, 3.186], [0.0, 0.047, 5.309], [6.372, 7.501, 5.309], [0.0, 6.048, 5.309], [6.372, 1.5, 5.309], [4.248, 0.047, 5.309], [2.124, 7.501, 5.309], [4.248, 6.048, 5.309], [2.124, 1.5, 5.309], [2.171, 3.034, 7.346], [8.486, 10.448, 7.364], [2.122, 8.914, 7.419], [8.481, 4.483, 7.422], [4.232, 10.474, 7.443], [6.351, 2.959, 7.449], [6.34, 8.909, 7.488], [4.29, 4.556, 7.521], [0.031, 0.249, 9.243], [2.103, 7.306, 9.444], [2.191, 1.62, 9.453], [8.375, 6.005, 9.547], [4.254, 12.009, 9.563], [6.337, 1.512, 9.655], [6.328, 7.522, 9.73], [4.282, 5.975, 9.765], [0.088, 10.501, 11.13], [2.162, 8.937, 11.33], [8.205, 4.334, 11.596], [2.091, 3.099, 11.622], [4.282, 10.408, 11.746], [6.635, 8.904, 11.963], [7.064, 1.876, 12.164], [3.772, 5.06, 12.284], [3.067, 0.596, 12.795], [1.279, 8.051, 13.612], [0.363, 10.978, 13.639], [0.109, 5.69, 13.81], [5.834, 4.597, 13.932], [0.879, 2.538, 14.354], [5.354, 8.525, 14.492], [5.306, 0.671, 14.563], [7.694, 8.585, 14.577], [7.581, 1.028, 14.652], [3.247, 6.519, 14.744], [3.427, 2.778, 14.791], [3.38, 10.467, 14.828], [1.732, 0.647, 15.592], [5.965, 10.633, 15.618], [5.915, 6.605, 15.71], [1.586, 4.528, 15.744], [5.853, 2.689, 15.837], [1.704, 8.611, 15.802], [4.202, 4.666, 16.584], [4.187, 0.602, 16.61], [4.234, 8.602, 16.626], [8.486, 10.648, 16.631], [8.448, 6.618, 16.693], [8.41, 2.634, 16.814], [2.556, 2.585, 17.457], [2.551, 10.629, 17.462], [2.537, 6.625, 17.462], [6.78, 0.621, 17.522], [6.802, 8.635, 17.502], [6.722, 4.632, 17.579], [5.102, 6.645, 18.428], [5.109, 10.624, 18.404], [5.073, 2.606, 18.465], [0.843, 4.631, 18.428], [0.848, 8.634, 18.408], [0.865, 0.61, 18.393], [7.664, 6.638, 19.309], [7.67, 10.625, 19.278], [7.645, 2.614, 19.364], [3.406, 4.629, 19.278], [3.412, 8.629, 19.304], [3.41, 0.605, 19.324], [1.733, 6.634, 20.182], [1.732, 10.621, 20.181], [1.74, 2.622, 20.176], [5.97, 4.625, 20.214], [5.984, 8.636, 20.184], [5.98, 0.61, 20.204], [4.289, 6.627, 21.078], [4.285, 10.625, 21.109], [4.286, 2.624, 21.113], [0.041, 4.62, 21.074], [0.043, 8.63, 21.095], [0.052, 0.623, 21.093], [6.841, 6.632, 21.969], [6.849, 10.633, 21.976], [6.843, 2.615, 22.01], [2.61, 4.616, 21.961], [2.619, 8.63, 21.954], [2.616, 0.629, 21.977], [0.916, 6.612, 22.834], [0.946, 10.635, 22.843], [0.928, 2.638, 22.858], [5.166, 4.617, 22.89], [5.165, 8.634, 22.871], [5.166, 0.627, 22.896], [3.493, 6.591, 23.723], [3.488, 10.667, 23.801], [3.482, 2.629, 23.797], [7.724, 4.625, 23.737], [7.731, 8.636, 23.754], [7.732, 0.613, 23.775]]}, "structure_relaxed_in_r2scan": {"lattice_angstrom": [[8.496, 0.0, 0.0], [0.0, 12.002, 0.0], [1.058, -3.432, 39.845]], "species": ["Ir", "Ir", "Ir", "Ir", "Ir", "Ir", "Zr", "Zr", "Zr", "Ir", "Ir", "Ir", "Ir", "Ir", "Ir", "Ir", "Ir", "P", "Ir", "Zr", "Zr", "Zr", "Zr", "P", "P", "In", "In", "P", "As", "In", "As", "In", "As", "In", "As", "In", "In", "P", "In", "P", "In", "P", "In", "P", "As", "As", "As", "As", "In", "In", "In", "In", "In", "P", "In", "P", "In", "P", "In", "P", "As", "As", "As", "As", "In", "In", "In", "In", "In", "P", "In", "P", "In", "P", "In", "P", "As", "As", "As", "As", "In", "In", "In", "In", "In", "P", "In", "P", "In", "P", "In", "P", "In", "As", "In", "As", "As", "In", "In", "As", "In", "P", "P", "In", "In", "P", "P", "In", "As", "In", "As", "In", "As", "In", "In", "As", "In", "P", "In", "In", "In", "P", "P", "P", "Ir", "Ir", "Zr", "Zr", "Zr", "Ir", "Ir", "Ir", "Ir", "Ir", "Ir", "Ir", "Ir", "Ir", "Zr", "Zr", "Zr", "Ir", "Ir", "Ir", "Ir", "Ir", "Ir", "Zr", "Zr", "Zr", "Ir", "Ir", "Ir", "Ir", "Ir", "Ir", "Ir", "Ir", "Ir", "Zr", "Zr", "Zr", "Ir", "Ir", "Ir", "Ir", "Ir", "Ir", "Ir", "Ir", "Ir", "Zr", "Zr", "Zr", "Ir", "Ir", "Ir", "Ir", "Ir", "Ir", "Ir", "Ir", "Ir", "Zr", "Zr", "Zr", "Ir", "Ir", "Ir"], "cartesian_positions_angstrom": [[0.759, 0.021, -15.303], [0.74, 8.079, -15.192], [4.965, 10.074, -15.158], [0.73, 4.058, -15.162], [4.994, 2.075, -15.105], [4.967, 6.065, -15.094], [7.653, 1.987, -14.403], [7.515, 10.048, -14.43], [7.56, 6.075, -14.385], [3.362, 0.02, -14.285], [3.278, 8.093, -14.208], [3.315, 4.067, -14.108], [5.79, 8.095, -13.502], [5.932, 3.99, -13.347], [5.893, 0.137, -13.329], [1.566, 10.144, -13.36], [1.578, 6.095, -13.27], [1.46, 0.555, -13.152], [8.337, 8.101, -12.526], [3.962, 2.017, -12.557], [1.166, 3.637, -12.53], [4.266, 10.109, -12.475], [4.275, 5.982, -12.378], [2.138, 8.122, -12.085], [6.562, 2.085, -11.966], [7.856, 11.073, -11.736], [7.483, 5.486, -11.498], [6.338, 7.756, -11.338], [4.285, 4.644, -9.799], [2.384, 2.7, -9.789], [4.205, 10.74, -9.712], [2.208, 9.003, -9.541], [0.126, 4.276, -9.491], [6.322, 2.95, -9.462], [8.486, 10.464, -9.331], [6.225, 9.121, -9.17], [4.223, 5.946, -7.515], [2.157, 7.486, -7.461], [0.04, 6.032, -7.487], [2.143, 1.571, -7.46], [4.181, 0.049, -7.42], [6.321, 1.462, -7.393], [0.024, 0.153, -7.365], [6.345, 7.403, -7.33], [0.0, 10.502, -5.309], [0.0, 4.501, -5.309], [4.248, 10.502, -5.309], [4.248, 4.501, -5.309], [6.372, 8.954, -5.309], [6.372, 2.953, -5.309], [2.124, 8.954, -5.309], [2.124, 2.953, -5.309], [0.0, 0.047, -3.186], [6.372, 7.501, -3.186], [0.0, 6.048, -3.186], [6.372, 1.5, -3.186], [4.248, 0.047, -3.186], [2.124, 7.501, -3.186], [4.248, 6.048, -3.186], [2.124, 1.5, -3.186], [0.0, 10.502, -1.062], [0.0, 4.501, -1.062], [4.248, 10.502, -1.062], [4.248, 4.501, -1.062], [6.372, 8.954, -1.062], [6.372, 2.953, -1.062], [2.124, 8.954, -1.062], [2.124, 2.953, -1.062], [0.0, 0.047, 1.062], [6.372, 7.501, 1.062], [0.0, 6.048, 1.062], [6.372, 1.5, 1.062], [4.248, 0.047, 1.062], [2.124, 7.501, 1.062], [4.248, 6.048, 1.062], [2.124, 1.5, 1.062], [0.0, 10.502, 3.186], [0.0, 4.501, 3.186], [4.248, 10.502, 3.186], [4.248, 4.501, 3.186], [6.372, 8.954, 3.186], [6.372, 2.953, 3.186], [2.124, 8.954, 3.186], [2.124, 2.953, 3.186], [0.0, 0.047, 5.309], [6.372, 7.501, 5.309], [0.0, 6.048, 5.309], [6.372, 1.5, 5.309], [4.248, 0.047, 5.309], [2.124, 7.501, 5.309], [4.248, 6.048, 5.309], [2.124, 1.5, 5.309], [2.176, 3.031, 7.365], [8.483, 10.458, 7.377], [2.121, 8.915, 7.432], [8.476, 4.477, 7.41], [4.229, 10.479, 7.436], [6.343, 2.949, 7.462], [6.34, 8.909, 7.502], [4.29, 4.563, 7.514], [0.033, 0.266, 9.266], [2.108, 7.294, 9.434], [2.194, 1.62, 9.477], [8.372, 6.003, 9.539], [4.261, 12.0, 9.57], [6.334, 1.522, 9.639], [6.33, 7.531, 9.727], [4.29, 5.959, 9.793], [0.105, 10.532, 11.172], [2.149, 8.935, 11.319], [8.161, 4.35, 11.598], [2.06, 3.113, 11.658], [4.288, 10.385, 11.737], [6.653, 8.929, 11.966], [7.061, 1.89, 12.2], [3.77, 5.062, 12.301], [3.099, 0.604, 12.739], [1.279, 8.047, 13.614], [0.396, 10.956, 13.696], [0.149, 5.702, 13.792], [5.856, 4.603, 13.986], [0.866, 2.536, 14.368], [5.334, 8.553, 14.52], [5.294, 0.664, 14.568], [7.67, 8.598, 14.588], [7.569, 0.973, 14.719], [3.243, 6.522, 14.751], [3.421, 2.769, 14.77], [3.419, 10.479, 14.825], [1.728, 0.646, 15.591], [5.967, 10.641, 15.664], [5.895, 6.629, 15.726], [1.585, 4.526, 15.743], [5.839, 2.663, 15.835], [1.696, 8.632, 15.786], [4.195, 4.666, 16.565], [4.197, 0.61, 16.612], [4.235, 8.622, 16.62], [8.488, 10.662, 16.67], [8.454, 6.612, 16.681], [8.413, 2.641, 16.812], [2.556, 2.6, 17.451], [2.56, 10.639, 17.449], [2.531, 6.627, 17.458], [6.776, 0.634, 17.516], [6.81, 8.632, 17.46], [6.74, 4.639, 17.549], [5.097, 6.627, 18.426], [5.122, 10.624, 18.404], [5.075, 2.63, 18.463], [0.842, 4.641, 18.438], [0.848, 8.631, 18.416], [0.869, 0.626, 18.418], [7.658, 6.641, 19.307], [7.678, 10.632, 19.312], [7.644, 2.614, 19.361], [3.4, 4.631, 19.293], [3.414, 8.634, 19.31], [3.416, 0.611, 19.316], [1.732, 6.634, 20.175], [1.74, 10.626, 20.192], [1.74, 2.624, 20.173], [5.967, 4.629, 20.217], [5.98, 8.633, 20.187], [5.97, 0.617, 20.213], [4.289, 6.633, 21.078], [4.293, 10.629, 21.106], [4.288, 2.63, 21.112], [0.048, 4.623, 21.08], [0.039, 8.642, 21.081], [0.055, 0.621, 21.097], [6.844, 6.637, 21.975], [6.843, 10.638, 21.997], [6.846, 2.608, 22.012], [2.604, 4.617, 21.967], [2.619, 8.633, 21.951], [2.625, 0.635, 21.967], [0.917, 6.613, 22.824], [0.94, 10.644, 22.861], [0.932, 2.636, 22.855], [5.157, 4.622, 22.874], [5.16, 8.636, 22.877], [5.162, 0.638, 22.916], [3.486, 6.593, 23.719], [3.496, 10.67, 23.793], [3.478, 2.63, 23.803], [7.711, 4.617, 23.736], [7.727, 8.647, 23.758], [7.731, 0.608, 23.784]]}}], "notes_on_the_results": {"notes": ["at electron barriers under 0.10 eV the Fermi level is inside r²SCAN's own conduction band, whose electrons may hold the barrier up", "the search could add or remove atoms at the chemical potentials given, as if from a reservoir, and the interface energy includes what that gained; had the two crystals been their only source, with pure elements left over or the alloy's proportions shifted, the same cells would give 1.21 J/m², or less if those elements reacted in turn"]}, "run_times": ["structure search with the learned potential PET-MAD (189 atoms): 691 s on 16 vCPUs (Intel Xeon).", "r²SCAN relaxation in our DFT code (189 atoms): 242 s on 60 vCPUs (AMD EPYC).", "r²SCAN single point in our DFT code (189 atoms): 358 s on 60 vCPUs (AMD EPYC)."]}